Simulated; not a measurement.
{"formula": "Sr18Co12O35", "space_group": "P1", "property": "effective masses", "method": {"name": "r²SCAN+U without spin–orbit coupling or phonons, as the bare bands' conductivity masses, averaged over each edge's carriers at 300 K", "program": "The DFT code and BoltzTraP2 26.3.1"}, "notes": ["A carrier's mass is the harmonic mean over directions.", "The distance to the next band is the least at one k-point, among the states within 0.1 eV of the edge.", "A density-of-states mass is that of one band with both spins which would hold as many carriers.", "The moments are held in their order, which a real crystal may have lost at 300 K. Another order, even of nearly the same energy, can halve or double a heavy mass.", "Values are capped at 50 mₑ. A heavier mass is only rough, and the interpolation's noise can make it far too light.", "The calculated cell is nearly 2 copies of a smaller one. That folds the bands, so the next band can be the same one, brought from another wavevector.", "These masses can depend strongly on the U, and with the same U two codes differed by a quarter in one of our tests. Real carriers in such a crystal may hop as small polarons, which are left out.", "The remaining notes are on the crystal's structure and ground state.", "In our tests on oxides, the gap in r²SCAN with a U missed measured ones by 0.5 eV on average, and was about as often too wide as too narrow.", "r²SCAN+U can choose the wrong magnetic order, or give one to a crystal that really has none.", "With a U, an order of the d orbitals can distort a crystal far more than it really does."], "caution": "Some of these results are doubtful; see the notes after them.", "values": {"electron_mass_mₑ": "over 50", "electron_masses_by_direction_mₑ": {"at 16° from [011]": "over 50", "at 8° from a": "over 50", "at 8° from [01−1]": "over 50"}, "electron_density_of_states_mass_mₑ": 13, "effective_density_of_conduction_states_at_300_K_per_cm3": 1.1e+21, "distance_to_the_next_conduction_band_of_its_spin_eV": 0.04, "distance_to_the_conduction_bottom_of_the_other_spin_eV": 0.06, "hole_mass_mₑ": 2.1, "hole_masses_by_direction_mₑ": {"along a": 0.69, "at 12° from c": "over 50", "at 8° from the normal to the ac plane": "over 50"}, "hole_density_of_states_mass_mₑ": 3.3, "effective_density_of_valence_states_at_300_K_per_cm3": 1.5e+20, "distance_to_the_next_valence_band_of_its_spin_eV": 0.26, "distance_to_the_valence_top_of_the_other_spin_eV": 0.11}, "structure": {"cell": {"a": 7.645, "b": 11.918, "c": 11.923, "alpha": 118.84, "beta": 99.23, "gamma": 99.17}, "sites": [["Sr", "1a", 0, 0, 0], ["Sr", "1a", 0.0014, 0.6366, 0.3585], ["Sr", "1a", 0.1593, 0.9724, 0.6923], ["Sr", "1a", 0.1639, 0.3377, 0.3346], ["Sr", "1a", 0.1668, 0.1669, 0.527], ["Sr", "1a", 0.3182, 0.4733, 0.8344], ["Sr", "1a", 0.3265, 0.2919, 0.0352], ["Sr", "1a", 0.329, 0.6714, 0.649], ["Sr", "1a", 0.4907, 0.8054, 0.1654], ["Sr", "1a", 0.4958, 0.6364, 0.3592], ["Sr", "1a", 0.5016, 0.0032, 0.0016], ["Sr", "1a", 0.6705, 0.3341, 0.3354], ["Sr", "1a", 0.6718, 0.9733, 0.6915], ["Sr", "1a", 0.6804, 0.167, 0.5276], ["Sr", "1a", 0.8294, 0.6691, 0.6472], ["Sr", "1a", 0.8355, 0.4732, 0.8338], ["Sr", "1a", 0.8368, 0.2912, 0.0336], ["Sr", "1a", 0.9942, 0.8047, 0.1644], ["Co", "1a", 0.1645, 0.5532, 0.1056], ["Co", "1a", 0.167, 0.7464, 0.9184], ["Co", "1a", 0.3306, 0.8856, 0.4406], ["Co", "1a", 0.3331, 0.0845, 0.25], ["Co", "1a", 0.4966, 0.2162, 0.7725], ["Co", "1a", 0.4976, 0.4163, 0.5769], ["Co", "1a", 0.6662, 0.5444, 0.1213], ["Co", "1a", 0.6665, 0.7643, 0.9052], ["Co", "1a", 0.8308, 0.8827, 0.439], ["Co", "1a", 0.8322, 0.0814, 0.2452], ["Co", "1a", 0.9981, 0.2146, 0.7736], ["Co", "1a", 0.9989, 0.4143, 0.578], ["O", "1a", 0.003, 0.5212, 0.4826], ["O", "1a", 0.0048, 0.1179, 0.8808], ["O", "1a", 0.0074, 0.3337, 0.6958], ["O", "1a", 0.0693, 0.0614, 0.2626], ["O", "1a", 0.0687, 0.903, 0.4205], ["O", "1a", 0.1517, 0.6307, 0.9785], ["O", "1a", 0.1593, 0.8221, 0.813], ["O", "1a", 0.1613, 0.4511, 0.1955], ["O", "1a", 0.2496, 0.2412, 0.8007], ["O", "1a", 0.2523, 0.7421, 0.2657], ["O", "1a", 0.2526, 0.9091, 0.0947], ["O", "1a", 0.2543, 0.4409, 0.6072], ["O", "1a", 0.328, 0.7912, 0.534], ["O", "1a", 0.3327, 0.1737, 0.1518], ["O", "1a", 0.411, 0.0583, 0.5931], ["O", "1a", 0.4114, 0.2243, 0.4235], ["O", "1a", 0.4195, 0.5303, 0.0697], ["O", "1a", 0.4231, 0.7113, 0.8913], ["O", "1a", 0.498, 0.518, 0.4837], ["O", "1a", 0.501, 0.1352, 0.8776], ["O", "1a", 0.514, 0.3383, 0.7161], ["O", "1a", 0.5933, 0.903, 0.4228], ["O", "1a", 0.594, 0.0629, 0.2639], ["O", "1a", 0.6575, 0.8439, 0.8014], ["O", "1a", 0.6605, 0.4406, 0.2008], ["O", "1a", 0.7434, 0.7245, 0.251], ["O", "1a", 0.7435, 0.8946, 0.0853], ["O", "1a", 0.7688, 0.4393, 0.6052], ["O", "1a", 0.7714, 0.2391, 0.7997], ["O", "1a", 0.8272, 0.1696, 0.1443], ["O", "1a", 0.8309, 0.7843, 0.5297], ["O", "1a", 0.877, 0.7119, 0.8908], ["O", "1a", 0.8796, 0.5303, 0.069], ["O", "1a", 0.9175, 0.059, 0.6025], ["O", "1a", 0.9179, 0.2441, 0.4217]], "relaxed_in": "r²SCAN+U (U = 2.3 eV on Co)", "starting_structure": "a calculated one from the Materials Project"}, "ground_state": {"method": "r²SCAN+U", "program": "dft", "energy_above_hull_meV_per_atom": 18, "magnetic_order": "ferrimagnetic", "kind_of_order_is_decided_in_this_method": false}, "notes_on_the_results": {"notes": ["Electrons: 370 mₑ at 16° from [011], 1000 at 8° from a and 1400 at 8° from [01−1], with a harmonic mean of 680. Their density-of-states mass, that of one band with both spins which would hold as many carriers as all their valleys do, is 12.5 mₑ. At the edge's own wavevector, the next band of its spin lies 0.05 eV higher. Among the states within 0.1 eV of the edge, that vertical distance falls to about 0.04 eV. The other spin's edge lies about 0.06 eV higher.", "Holes: 0.69 mₑ along a, 1000 at 12° from c and 5300 at 8° from the normal to the ac plane, with a harmonic mean of 2.07. Their density-of-states mass, that of one band with both spins which would hold as many carriers as all their valleys do, is 3.27 mₑ. At the edge's own wavevector, the next band of its spin lies 0.29 eV lower. Among the states within 0.1 eV of the edge, that vertical distance falls to about 0.26 eV. The other spin's edge lies about 0.11 eV lower.", "The gap of these bands, 1.12 eV, is well under HSE06's, 2.39, but HSE06 can overstate the gaps of such compounds, so either may be the nearer.", "The remaining notes are on the crystal's structure and ground state.", "The crystal's relaxation began in space group Cm with 65 atoms in the primitive cell, and didn't keep that symmetry.", "The magnetic order is undecided, since the lowest states are too close to rank with confidence. Its opposed Co moments are equal, as in an antiferromagnet, and it counts as ferrimagnetic only because no symmetry relates their sites.", "Against the structure on which the magnetic orders were first compared, the lowest one's relaxation shifts atoms by up to 0.19 Å."], "on_the_method": {"known_error": "We have no test on magnets or on bands as narrow as its electrons', whose masses depend strongly on the functional and the U, and whose real carriers often hop as small polarons."}}, "run_times": {"this_property": ["r²SCAN+U single point with band energies, 9 runs (65 atoms, 45 k-points, spin-polarised): from 8.3 min (bands at 42 k-points) to 34 min (bands at 150 k-points) on 16 vCPUs, summing to 3.3 h.", "BoltzTraP2, band interpolation and Boltzmann transport (65 atoms, 22 bands, 565 irreducible k-points): 7 s on 4 vCPUs (AMD EPYC).", "Together these used 53 vCPU-hours."]}}